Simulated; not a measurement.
{"material": "amorphous SiO₂/largely crystalline HfO₂ with an oxide layer of 75% Ba and 25% Sr", "family": "dipole layers between amorphous silica and largely crystalline hafnia", "design": {"dopant": "Sr", "codopant": "Ba", "share": 75}, "added_cations_1e14_per_cm2": {"Ba": 5.44, "Sr": 1.81}, "method": "Learned potentials made this structure. NEP89 quenched the two films, and PET-MAD relaxed them, and then, with every mass set to 25 u, melted the middle of the stack at 5000 K, held it at 3200 K for 4.5 ps, cooled it to 1400 K in 9 ps and then to 100 K, and relaxed it. r²SCAN at 500 eV (PAW, Γ point, dipole correction) then relaxed it for up to 12 steps, towards 0.12 eV/Å. Atoms tagged 0 stayed where the potentials put them, and those tagged 2 moved as one body. The undoped stacks' and crystalline oxides' values were calculated beforehand in the DFT code, with the same PAW files. A threshold shift is the vacuum step of a blank, which is the same stack with a layer of HfO₂, less this stack's.", "check_against_measurements": "This method missed its check: for six elements, differences between mean shifts were 0.32 V off, where 0.25 was allowed and predicting no change gives 0.44. That supports a large change's direction, and not its size. The other quantities are unchecked. No measured shift was compared for Ba. Measured with Sr alone, in other stacks: the most negative of five caps of unknown dose (Kirsch et al., Applied Physics Letters, 2008), whose shifts were 0.25 to 0.6 V in size (Sivasubramani et al., VLSI Symposium 2007).", "limits": "There is no silicon channel, gate metal or fixed charge, and the layer was put at the interface by hand. The potentials have no explicit long-range electrostatics. PET-MAD's energies favour large dipoles more than r²SCAN's do, so it probably exaggerates differences between layers. The slab's free faces can set its gap. The melt's height is fixed by an assumed volume for each oxide, which the added thickness mostly repeats.", "note": "This is one small glass. Its step scatters from glass to glass by 0.6 to 1.2 V, depending on the layer, so only the mean of many is a prediction. A state's shares are as the DFT code divides it among the atoms, and another division would give other shares.", "zero_of_the_shifts": "The blank only adds HfO₂ to HfO₂, which should shift nothing, yet its vacuum step lies 0.26 ± 0.05 V from that of the stack with no layer, for an unknown cause. So the zero of these shifts is unsure by about that much, and those from the blank were mostly more negative than the measured ones.", "threshold_shift_of_all_cells_V": {"mean": -1.369, "standard_error": 0.078, "cells": 128, "mean_from_the_stack_with_no_layer": -1.104}, "r2SCAN": {"vacuum_step_hafnia_less_silica_eV": -0.488, "slab_gap_eV": 4.242, "highest_filled_state_shares": {"Si": 0.03, "O": 0.95, "Hf": 0.0, "Ba": 0.02, "Sr": 0.01}, "lowest_empty_state_shares": {"Si": 0.08, "O": 0.6, "Hf": 0.08, "Ba": 0.2, "Sr": 0.05}, "threshold_shift_V": -1.429, "largest_force_left_eV_per_angstrom": 0.094, "dopants": {"Ba": {"effective_coordination_number": 4.9, "oxygen_bond_angstrom": 2.67, "share_of_its_oxygens_on_Si": 0.64, "share_of_its_oxygens_on_Hf": 0.48}, "Sr": {"effective_coordination_number": 5.22, "oxygen_bond_angstrom": 2.612, "share_of_its_oxygens_on_Si": 0.69, "share_of_its_oxygens_on_Hf": 0.31}}, "Si_O_Si_bridges": 41, "oxygens_on_one_Si": 15, "O_O_bonds": 0}, "structure_from_the_learned_potentials": {"cell_angstrom": [10.5, 10.5, 29.0], "elements": "Si Si O O Si O Si O O O O O Si O O O Si O O O O Si O O Si O O O O O Si O O O O O O Si O O Si O O O Si O O O O O O Si O Si O O O Si O Si Si O Si Si Si Si Si O Si O Si O O O O Hf O Hf O O Hf O O Hf Hf Hf O Hf Hf O Hf O O O O O O O O Hf Hf O O O Hf Hf O Hf O O O O O Hf O O Hf Hf O O O Hf O O O O O Hf O O O Hf Hf O O O O Hf Hf Hf O O O O O O Ba O Ba Ba O O Sr O O O Sr Ba Ba Ba", "tags": "1110110010101001010011110011100110001110111001110010000001111010000001102221222211111211211112222121222122122211211222111121112111222122112121211111111111111111", "positions_angstrom": [[0.484, 9.532, 13.182], [0.516, 4.318, 13.847], [9.778, 7.641, 9.663], [8.092, 8.083, 7.486], [0.147, 2.684, 8.773], [1.61, 0.132, 13.305], [3.524, 4.917, 7.511], [3.116, 3.634, 6.567], [1.164, 9.526, 9.333], [4.098, 6.416, 5.019], [4.276, 3.362, 11.36], [0.769, 2.7, 5.59], [10.386, 9.074, 10.243], [2.774, 8.664, 5.989], [2.64, 6.227, 7.152], [7.641, 1.519, 9.443], [5.498, 5.743, 5.652], [0.216, 3.998, 9.782], [1.29, 6.825, 5.064], [4.812, 10.078, 5.583], [3.275, 7.953, 9.654], [4.833, 3.582, 9.891], [0.472, 8.725, 11.728], [3.445, 10.427, 10.57], [6.309, 0.128, 5.778], [5.06, 5.32, 7.158], [5.506, 8.553, 15.642], [6.605, 6.631, 14.11], [3.568, 4.489, 9.089], [6.863, 2.955, 7.221], [2.055, 2.389, 6.546], [5.183, 2.229, 8.995], [6.851, 9.236, 13.343], [10.346, 6.828, 7.405], [1.585, 2.335, 8.105], [8.13, 5.674, 8.499], [0.415, 4.679, 12.166], [8.75, 1.186, 10.628], [3.405, 6.998, 16.183], [6.619, 6.899, 5.596], [9.76, 4.056, 11.185], [10.204, 1.462, 9.671], [6.798, 7.007, 10.391], [3.594, 10.123, 8.018], [2.75, 7.057, 5.758], [8.499, 5.027, 11.008], [6.201, 4.442, 9.892], [9.11, 10.031, 10.437], [6.418, 1.572, 5.018], [9.166, 7.465, 5.164], [9.238, 2.567, 11.548], [3.431, 10.082, 6.412], [10.021, 4.987, 5.653], [7.791, 7.989, 5.878], [2.642, 0.963, 6.048], [6.151, 4.342, 5.044], [6.517, 0.387, 7.363], [6.719, 8.137, 14.582], [0.564, 8.453, 14.368], [2.863, 9.488, 9.422], [4.807, 7.507, 16.802], [9.66, 3.036, 7.574], [7.332, 5.595, 9.973], [9.029, 7.041, 8.325], [10.364, 6.546, 5.794], [6.956, 3.012, 5.588], [6.589, 1.735, 8.248], [8.534, 3.008, 5.191], [9.867, 3.431, 5.999], [9.494, 4.401, 14.366], [7.849, 0.088, 13.37], [7.341, 9.453, 5.325], [6.004, 7.334, 23.976], [8.396, 9.083, 21.968], [3.196, 0.333, 23.923], [5.397, 4.084, 17.417], [5.675, 2.084, 22.164], [9.813, 0.33, 22.454], [6.003, 0.334, 23.976], [3.147, 9.085, 21.966], [0.385, 7.424, 18.76], [6.861, 3.586, 16.168], [4.378, 3.878, 20.395], [3.36, 2.234, 19.748], [0.39, 3.874, 18.666], [7.148, 9.083, 23.553], [0.148, 7.375, 16.752], [8.145, 2.21, 19.831], [4.562, 7.334, 22.449], [1.031, 2.789, 13.917], [3.338, 8.857, 19.742], [4.478, 8.615, 18.003], [7.062, 3.906, 19.232], [5.675, 5.583, 22.164], [3.146, 2.085, 21.966], [0.754, 0.33, 23.979], [3.146, 5.587, 21.967], [4.004, 0.297, 20.218], [8.444, 3.835, 23.928], [8.06, 5.624, 19.888], [1.9, 5.581, 23.554], [6.003, 3.835, 23.977], [0.424, 9.082, 22.166], [1.867, 3.823, 20.007], [7.149, 5.583, 23.554], [1.899, 2.082, 23.554], [7.447, 0.956, 14.649], [7.148, 2.083, 23.554], [0.754, 3.832, 23.982], [3.195, 3.834, 23.922], [9.588, 7.416, 20.353], [4.376, 7.238, 20.367], [8.396, 2.085, 21.969], [2.45, 5.254, 16.371], [7.206, 0.388, 19.417], [3.196, 7.334, 23.925], [9.812, 7.331, 22.454], [4.563, 3.835, 22.45], [1.511, 9.327, 18.724], [9.48, 3.778, 20.37], [7.175, 7.385, 19.551], [3.02, 5.566, 19.871], [0.424, 5.582, 22.167], [4.581, 2.293, 18.082], [1.665, 1.691, 18.685], [1.449, 5.694, 18.305], [0.423, 2.082, 22.169], [8.148, 9.082, 19.873], [3.797, 5.116, 18.118], [0.065, 0.298, 16.474], [0.756, 7.332, 23.979], [1.9, 9.08, 23.553], [9.812, 3.831, 22.455], [9.454, 5.537, 18.494], [8.445, 7.334, 23.928], [8.445, 0.332, 23.926], [9.418, 2.195, 18.273], [0.198, 0.368, 18.539], [4.563, 0.335, 22.451], [9.952, 8.948, 15.899], [5.674, 9.084, 22.163], [1.928, 7.334, 20.077], [8.396, 5.586, 21.969], [4.004, 4.016, 15.808], [7.624, 0.754, 11.891], [1.013, 3.656, 16.781], [6.031, 0.299, 17.098], [9.351, 9.114, 18.246], [8.393, 5.822, 16.093], [2.118, 1.826, 11.541], [8.071, 8.422, 15.498], [1.585, 5.315, 14.535], [9.18, 2.362, 15.597], [9.45, 10.177, 13.507], [5.849, 6.264, 17.053], [9.647, 0.367, 20.312], [1.799, 6.262, 10.179], [5.914, 9.243, 10.616], [5.737, 4.281, 13.727], [2.304, 1.61, 15.647]]}, "structure_after_r2SCAN": {"cell_angstrom": [10.5, 10.5, 29.0], "elements": "Si Si O O Si O Si O O O O O Si O O O Si O O O O Si O O Si O O O O O Si O O O O O O Si O O Si O O O Si O O O O O O Si O Si O O O Si O Si Si O Si Si Si Si Si O Si O Si O O O O Hf O Hf O O Hf O O Hf Hf Hf O Hf Hf O Hf O O O O O O O O Hf Hf O O O Hf Hf O Hf O O O O O Hf O O Hf Hf O O O Hf O O O O O Hf O O O Hf Hf O O O O Hf Hf Hf O O O O O O Ba O Ba Ba O O Sr O O O Sr Ba Ba Ba", "tags": "1110110010101001010011110011100110001110111001110010000001111010000001102221222211111211211112222121222122122211211222111121112111222122112121211111111111111111", "positions_angstrom": [[0.609, 9.381, 13.058], [0.625, 4.086, 13.732], [9.778, 7.618, 9.65], [8.092, 8.083, 7.486], [0.146, 2.682, 8.764], [1.757, -0.051, 13.205], [3.524, 4.917, 7.511], [3.116, 3.634, 6.567], [1.182, 9.54, 9.237], [4.098, 6.416, 5.019], [4.292, 3.289, 11.331], [0.769, 2.7, 5.59], [10.431, 9.046, 10.157], [2.774, 8.664, 5.989], [2.64, 6.227, 7.152], [7.638, 1.484, 9.432], [5.498, 5.743, 5.652], [0.184, 3.995, 9.755], [1.29, 6.825, 5.064], [4.812, 10.078, 5.583], [3.228, 7.862, 9.565], [4.829, 3.561, 9.864], [0.596, 8.617, 11.581], [3.489, 10.285, 10.561], [6.309, 0.128, 5.778], [5.06, 5.32, 7.158], [5.692, 8.188, 15.377], [6.869, 6.333, 13.842], [3.583, 4.469, 9.085], [6.863, 2.955, 7.221], [2.055, 2.389, 6.546], [5.173, 2.209, 8.967], [7.037, 8.966, 13.133], [10.346, 6.828, 7.405], [1.585, 2.335, 8.105], [8.13, 5.674, 8.499], [0.432, 4.595, 12.109], [8.763, 1.146, 10.596], [3.57, 6.664, 15.914], [6.619, 6.899, 5.596], [9.737, 4.024, 11.154], [10.215, 1.451, 9.656], [6.761, 6.981, 10.352], [3.594, 10.123, 8.018], [2.75, 7.057, 5.758], [8.494, 5.024, 11.0], [6.214, 4.398, 9.89], [9.168, 10.003, 10.389], [6.418, 1.572, 5.018], [9.166, 7.465, 5.164], [9.173, 2.546, 11.504], [3.431, 10.082, 6.412], [10.021, 4.987, 5.653], [7.791, 7.989, 5.878], [2.642, 0.963, 6.048], [6.151, 4.342, 5.044], [6.517, 0.387, 7.363], [6.936, 7.827, 14.341], [0.675, 8.206, 14.14], [2.872, 9.411, 9.378], [4.981, 7.144, 16.524], [9.66, 3.036, 7.574], [7.325, 5.578, 9.959], [9.029, 7.041, 8.325], [10.364, 6.546, 5.794], [6.956, 3.012, 5.588], [6.589, 1.735, 8.248], [8.534, 3.008, 5.191], [9.867, 3.431, 5.999], [9.608, 4.063, 14.26], [7.964, -0.151, 13.25], [7.341, 9.453, 5.325], [6.227, 6.923, 23.729], [8.62, 8.672, 21.722], [3.42, -0.078, 23.677], [5.549, 3.706, 17.15], [5.898, 1.673, 21.918], [10.036, -0.081, 22.207], [6.227, -0.077, 23.729], [3.37, 8.674, 21.72], [0.612, 7.028, 18.538], [7.03, 3.252, 15.934], [4.603, 3.467, 20.132], [3.569, 1.829, 19.512], [0.604, 3.47, 18.446], [7.371, 8.672, 23.307], [0.387, 6.975, 16.525], [8.362, 1.795, 19.597], [4.785, 6.923, 22.202], [1.205, 2.584, 13.698], [3.556, 8.459, 19.504], [4.667, 8.238, 17.739], [7.294, 3.497, 18.998], [5.898, 5.172, 21.917], [3.369, 1.674, 21.72], [0.978, -0.081, 23.733], [3.369, 5.176, 21.72], [4.236, -0.105, 19.962], [8.668, 3.424, 23.681], [8.286, 5.206, 19.652], [2.123, 5.17, 23.307], [6.227, 3.424, 23.731], [0.648, 8.671, 21.919], [2.092, 3.419, 19.775], [7.372, 5.172, 23.308], [2.122, 1.67, 23.307], [7.545, 0.605, 14.588], [7.372, 1.672, 23.308], [0.977, 3.421, 23.735], [3.418, 3.422, 23.676], [9.812, 7.017, 20.114], [4.601, 6.84, 20.116], [8.619, 1.674, 21.723], [2.618, 4.928, 16.17], [7.439, -0.024, 19.158], [3.419, 6.923, 23.678], [10.035, 6.92, 22.208], [4.786, 3.424, 22.203], [1.732, 8.935, 18.496], [9.704, 3.367, 20.129], [7.422, 6.972, 19.273], [3.244, 5.171, 19.638], [0.647, 5.17, 21.921], [4.733, 1.911, 17.8], [1.875, 1.305, 18.446], [1.656, 5.29, 18.106], [0.647, 1.671, 21.922], [8.37, 8.67, 19.634], [4.009, 4.796, 17.87], [0.276, -0.07, 16.264], [0.979, 6.92, 23.732], [2.124, 8.669, 23.306], [10.035, 3.42, 22.208], [9.677, 5.13, 18.263], [8.668, 6.923, 23.682], [8.668, -0.079, 23.68], [9.637, 1.792, 18.039], [0.421, -0.018, 18.312], [4.787, -0.076, 22.204], [10.149, 8.572, 15.761], [5.897, 8.673, 21.917], [2.152, 6.939, 19.848], [8.619, 5.175, 21.722], [4.156, 3.675, 15.565], [7.658, 0.651, 11.854], [1.205, 3.285, 16.548], [6.175, -0.09, 16.892], [9.584, 8.712, 18.005], [8.522, 5.506, 15.942], [2.148, 1.713, 11.418], [8.267, 8.123, 15.279], [1.682, 5.1, 14.392], [9.361, 1.993, 15.426], [9.59, 10.064, 13.31], [6.015, 5.899, 16.758], [9.865, -0.044, 20.074], [1.807, 6.251, 10.444], [5.944, 9.249, 10.5], [5.983, 3.995, 13.51], [2.514, 1.316, 15.452]]}, "run_times": ["melt and quench of 2 cells with the learned potential PET-MAD, 64 runs (160 atoms): 3,698 to 8,943 s each on 4 vCPUs (AMD EPYC, Intel Xeon).", "r²SCAN relaxation, 128 runs (160 atoms): 133 to 767 s each on 16 vCPUs (AMD EPYC, Intel Xeon).", "HSE06 single point, 4 runs (160 atoms): 456 to 1,087 s each on 16 vCPUs (AMD EPYC, Intel Xeon)."]}